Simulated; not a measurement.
{"formula": "MnNi2Rh", "space_group": "I-4m2", "property": "magnetic ground state among collinear orders", "method": {"name": "r²SCAN", "program": "dft", "known_error": "On metals of V to Ni other than oxides and halides in our tests, it told rightly whether a magnet has a net moment or is an antiferromagnet in 82 of 96, made strong magnets' net moments 14% too large on average, and gave moments to 13 of 22 that have no magnetic order. Its competing phases and elements may have used any of our builds. Put on one zero, their energies agreed within 0.13 meV per atom in nine of ten, but about one magnetic run in fifty ended in another state."}, "notes": ["The moments are spins alone, and a site's is that within a sphere whose radius is about 0.4 of its atom's shortest bond.", "A label such as Ni1 counts that element's sites, in the structure's order.", "Plain r²SCAN's moments in the antiferromagnetic metals that we tested were about right where the measured ones are large, but 1 to 2 μB too high where those are about 2 μB or less. Plain r²SCAN also gives moments, small or large, to many metals that have no magnetic order."], "caution": "Some of these results are doubtful; see the notes after them.", "values": {"magnetic_order": "antiferromagnetic", "kind_of_order_is_decided_in_this_method": true, "net_moment_μB_per_formula_unit": 0.0, "site_moments_μB": {"Mn": [3.56, -3.56], "Ni1": [0.71, -0.71]}, "list_of_orders": [{"order": "the ground state's order (spins opposed in none of the Mn–Mn pairs at 3.71 Å, all at 4.45 Å and none at 7.19 Å)", "energy_meV_per_magnetic_atom": -42}, {"order": "spins opposed in all of the Mn–Mn pairs at 3.71 Å, half at 4.45 Å and none at 7.19 Å", "energy_meV_per_magnetic_atom": -20}, {"order": "spins opposed in half of the Mn–Mn pairs at 3.71 Å, 1/4 at 4.45 Å and none at 7.19 Å", "energy_meV_per_magnetic_atom": -1.5}, {"order": "spins opposed in half of the Mn–Mn pairs at 3.71 Å, half at 4.45 Å and all at 7.19 Å", "energy_meV_per_magnetic_atom": -0.4}, {"order": "parallel spins", "energy_meV_per_magnetic_atom": 0}]}, "structure": {"cell": {"a": 3.632, "c": 7.316}, "sites": [["Mn", "2a", 0, 0, 0], ["Ni", "2b", 0, 0, 0.5], ["Ni", "2c", 0, 0.5, 0.25], ["Rh", "2d", 0, 0.5, 0.75]], "relaxed_in": "r²SCAN", "starting_structure": "a calculated one from the Alexandria database"}, "ground_state": {"method": "r²SCAN", "program": "dft", "energy_above_hull_meV_per_atom": 59}, "notes_on_the_results": {"notes": ["By their coarse meshes of k-points, the list's energies can be several meV off.", "Spins are parallel out to 3.63 Å, and opposed in all of the Mn–Ni1 pairs at 3.66 Å and in all of the Mn–Mn pairs at 4.47 Å. The spins form alternating (001) layers, 3.7 Å apart.", "This is the lowest state found from eight collinear starts. The list's distances and energies, per magnetic atom, are from rougher runs with fewer k-points, on the structure relaxed from parallel spins. With the two compared states relaxed and with the full k-points, this state lies 57 meV per magnetic atom below parallel spins. The list leaves out further states, from +1.6 up. The atoms that count as magnetic here are all of the Mn and half of the Ni."]}}